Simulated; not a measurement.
{"formula": "MgOs2O6", "space_group": "P4_2/mnm", "property": "refractive index and optical absorption", "method": {"name": "r²SCAN by independent particles, moved to HSE06's gap, without excitons, local fields, phonons or spin–orbit coupling", "program": "dft", "known_error": "We have no test on magnets, and in our tests on 54 other crystals with direct gaps over 1.2 eV, it missed the refractive index measured below the gap by 3% on average."}, "notes": ["Spin–orbit coupling, which is left out, may change the gap and this spectrum.", "The onsets share the error of HSE06's gap. In our one test on a magnet of a 4d or 5d metal HSE06's gap was about 2 eV wider than the measured one, and in 44 magnetic insulators of 3d metals it missed by 0.7 eV on average.", "The remaining notes are on the crystal's structure and ground state.", "The ground state's two gaps alone don't show whether spin–orbit coupling has inverted the bands.", "With spin–orbit coupling a gap in r²SCAN is usually too narrow, unless the bands are inverted, so it needn't be nearer the real one than the gap without.", "The magnetic orders were compared without spin–orbit coupling, which is strong on Os, and can change which is lowest.", "r²SCAN can choose the wrong magnetic order, or give one to a crystal that really has none."], "caution": "Some of these results are doubtful; see the notes after them.", "structure": {"cell": {"a": 4.61, "c": 9.151}, "sites": [["Mg", "2a", 0, 0, 0], ["Os", "4e", 0, 0, 0.3294], ["O", "4f", 0.3181, 0.3181, 0], ["O", "8j", 0.2985, 0.2985, 0.3249]], "relaxed_in": "r²SCAN", "starting_structure": "a guess, made by putting other elements into another crystal's structure, and relaxing or resizing it with learned potentials"}, "values": {"refractive_index_at_long_wavelengths": 3.19, "electronic_permittivity": 10.2, "refractive_index_at_589_nm": 3.93, "refractive_index_at_589_nm_by_polarisation": {"across c": 3.58, "along c": 4.69}, "birefringence_at_long_wavelengths": 0.203, "birefringence_at_589_nm": 1.111, "abbe_number": null, "onset_of_direct_absorption_at_1_per_μm_eV": 1.62, "onset_above_band_gap_eV": 0.1, "onset_of_direct_absorption_at_10_per_μm_eV": 1.83, "direct_absorption_at_589_nm_per_μm": 26, "efficiency_of_an_ideal_solar_cell_0.5_μm_thick_by_direct_absorption_percent": 27.6}, "ground_state": {"method": "r²SCAN", "program": "dft", "energy_above_hull_meV_per_atom": 0, "magnetic_order": "antiferromagnetic"}, "notes_on_the_results": {"notes": ["Every transition is moved up by 1.13 eV, which makes the least direct gap 1.54 eV, as in HSE06. The band gap in HSE06 is 1.51 eV, and without phonons nothing is absorbed between the two.", "The transition across r²SCAN's least direct gap, at A, is forbidden or nearly so: its Kane energy 2|p|²/m is under 0.01 eV. The first transition at that point whose mean Kane energy is 1 eV or more lies 0.45 eV higher.", "Some polarisation reaches 1 per μm at 1.60 eV, and at 1.83 eV all of them do, a spread of 0.23 eV. By axis, it is first reached at 1.60 eV across c and 1.83 eV along c.", "Up to 9 eV, the mean ε₂, smoothed by 0.1 eV, has peaks of 20 at 2.7 eV, 6.8 at 5.2 eV and 2.9 at 6.9 eV.", "Light of 589 nm lies above the direct gap, so the index there is the real part of a complex one, which we haven't tested and which can change fast with the wavelength. The mean index rises by 0.3148 from 656 to 486 nm, for an Abbe number of 9.3, which doesn't count, since the crystal absorbs at or near those wavelengths.", "Sunlight (AM1.5G) offers 28.6 mA/cm² above the band gap of 1.51 eV, of which a film 500 nm thick on a mirror, with no reflection at its front, absorbs 24.8. With only the radiative loss of a perfect absorber with that gap, a film's efficiency would be 27.6%. That is as uncertain as the absorption near the edge.", "The shift exceeds the gap that it corrects, so the strength of the absorption near the edge is uncertain. Where that absorption is strong, the index is uncertain too, even at long wavelengths. In a magnet one shift for all transitions is crude, and those within an ion's own shell, which colour many such crystals, are missing. If p, d or f levels of Os form a band edge, spin–orbit coupling mixes them, which can brighten a weak or forbidden transition, though not one that parity forbids, and can shrink the spread between polarisations.", "HSE06 can hold up moments and open a false gap in a compound of a 4d or 5d metal that is really a metal, as many ruthenates and molybdates are.", "The remaining notes are on the crystal's structure and ground state.", "Without a U, the gap in r²SCAN of a compound with moments on an open d shell can be several times too narrow."]}, "run_times": {"this_property": ["HSE06 single point with band energies (18 atoms, 75 k-points, bands at 7 k-points, spin-polarised): 88 s on 16 vCPUs (Intel Xeon).", "r²SCAN single point with independent-particle optics (18 atoms, 192 k-points, 48-point k-mesh for the optics, 145 bands, k·p interpolation between the k-points, spin-polarised): 4.0 min on 4 vCPUs (Intel Xeon).", "r²SCAN single point with independent-particle optics (18 atoms, 192 k-points, 1 k-point for the optics, 41 empty bands, spin-polarised): 2.8 min on 4 vCPUs (Intel Xeon).", "Together these used 51 vCPU-minutes."]}}